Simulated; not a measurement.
{"formula": "Na3BiO(OH)4·2H2O", "space_group": "P-1", "property": "relaxed structure and formation energy", "method": {"name": "r²SCAN+rVV10", "program": "dft", "known_error": "On layered crystals in our tests, it missed measured formation enthalpies by 0.08 eV per atom and volumes by 1.9% on average. Its competing phases and elements may have used any of our builds. Put on one zero, their energies agreed within 0.13 meV per atom in nine of ten, but about one magnetic run in fifty ended in another state."}, "notes": ["The values with spin–orbit coupling rest on a further run, with no atom moved. All the others leave it out. In our tests on four compounds of Pb, formation energies lay 0.12 eV per atom below measured enthalpies on average without the coupling, and 0.03 below with it.", "The hull is built from a list of measured and predicted phases of these elements, in the same method. Most of those were relaxed by a learned potential and then loosely by DFT, which in a few left the potential's cell as it was.", "Without spin–orbit coupling, which lowers free atoms of Tl, Pb, Bi and Po, the cohesive energy is too high.", "The formation energy leaves out zero-point energy, which matters with so much hydrogen.", "A label such as Na1 counts that element's sites, in the structure's order.", "The formation energy is relative to bcc Na, rhombohedral Bi, O₂ molecules and H₂ molecules.", "Our list of phases has no other structure of this formula, so none was compared.", "Without spin–orbit coupling, a wide gap in r²SCAN+rVV10 of an oxide of Bi is typically within about 10% of the measured edge of absorption.", "With spin–orbit coupling a gap in r²SCAN+rVV10 is usually too narrow, so it needn't be nearer the real one than the gap without."], "values": {"formation_energy_eV_per_atom": -1.332, "energy_above_hull_meV_per_atom": 0, "cohesive_energy_eV_per_atom": 3.68, "band_gap_eV": 4.57, "gap_is_direct": false, "least_direct_gap_eV": 4.65, "density_g_per_cm3": 3.66, "volume_Å3_per_atom": 9.49, "magnetic_order": "none", "formation_energy_with_spin_orbit_eV_per_atom": -1.311, "band_gap_with_spin_orbit_eV": 4.24, "least_direct_gap_with_spin_orbit_eV": 4.32, "dimensions_of_bonding": 2, "is_polar": false, "nearest_neighbours_Å": {"O–H": 0.97, "Bi–O": 2.08, "Na–O": 2.27}, "neighbours": {"Na1, Na2 and Na3": "6 O at 2.27 to 2.48 Å [NaO₆ octahedron, angles 74 to 99°]", "Bi": "5 O at 2.08 to 2.38 Å", "O1, O3 and O6": "1 H at 0.97 Å, 4 Na at 2.27 to 2.48 Å and 1 Bi at 2.36 to 2.38 Å", "O2 and O5": "2 H at 0.98 to 1.01 Å (107 to 111° apart) and 1 Na at 2.34 to 2.38 Å", "O4": "1 H at 0.97 Å and 1 Na at 2.37 Å", "O7": "2 Bi at 2.08 and 2.29 Å and 3 Na (1 at 2.32 and 2 at 2.43 Å)", "H1 and H3": "1 O at 1.01 Å, facing 1 O at 1.58 to 1.65 Å (O–H···O 166 to 169°)", "H2 and H7": "1 O at 0.97 Å, facing 1 O at 2.31 to 2.34 Å (O–H···O 133 to 142°)", "H4": "1 O at 0.97 Å, facing 1 O at 2.55 Å (O–H···O 112°)", "H5 and H6": "1 O at 0.98 to 0.99 Å, facing 1 O at 1.80 to 1.84 Å (O–H···O 171 to 175°)", "H8": "1 O at 0.97 Å, facing 1 O at 2.12 Å (O–H···O 167°)"}, "shortest_distances_of_other_pairs_Å": {"Na–Na": 3.05, "Na–Bi": 3.28, "Bi–Bi": 3.45}, "lowest_mixture_of_other_formulas": [{"formula": "NaOH·H2O", "space_group": "P-1", "share_of_atoms": 0.842, "formation_energy_eV_per_atom": -1.3, "structure_is_by_analogy": true}, {"formula": "Bi2O3", "space_group": "P2_1/c", "share_of_atoms": 0.088, "formation_energy_eV_per_atom": -1.346, "structure_is_from": "the Materials Project"}, {"formula": "NaBiO2", "space_group": "C2/c", "share_of_atoms": 0.07, "formation_energy_eV_per_atom": -1.524, "structure_is_from": "the Materials Project"}], "energy_above_that_mixture_meV_per_atom": -13}, "measured": ["The calculation began from the structure of COD 1535297 (Hinz-Hübner, Zeitschrift für anorganische und allgemeine Chemie 628, 1811, 2002).", "Measured: volume 10.13 Å³/atom (diffraction)."], "structure": {"cell": {"a": 6.748, "b": 7.412, "c": 8.024, "alpha": 90.73, "beta": 92.54, "gamma": 115.79}, "sites": [["Na", "2i", 0.0501, 0.3757, 0.3705], ["Na", "2i", 0.2069, 0.1154, 0.633], ["Na", "2i", 0.3075, 0.8616, 0.3584], ["Bi", "2i", 0.4644, 0.6109, 0.6796], ["O", "2i", 0.0886, 0.3772, 0.6565], ["O", "2i", 0.1297, 0.3889, 0.084], ["O", "2i", 0.1808, 0.1206, 0.3502], ["O", "2i", 0.255, 0.799, 0.0655], ["O", "2i", 0.257, 0.1195, 0.924], ["O", "2i", 0.3305, 0.8581, 0.6597], ["O", "2i", 0.431, 0.6226, 0.4217], ["H", "2i", -0.027, 0.3236, 0.0358], ["H", "2i", 0.0492, 0.352, 0.7712], ["H", "2i", 0.2482, 0.004, 0.9931], ["H", "2i", 0.1273, 0.0873, 0.2351], ["H", "2i", 0.1825, 0.5354, 0.0751], ["H", "2i", 0.2218, 0.2126, 0.9894], ["H", "2i", 0.3224, 0.8821, 0.7776], ["H", "2i", 0.404, 0.8161, 0.0514]], "relaxed_in": "r²SCAN+rVV10", "before_relaxation": {"source": "a measured one from the Crystallography Open Database", "space_group": "P-1", "cell": {"a": 6.84, "b": 7.598, "c": 8.227, "alpha": 92.45, "beta": 90.4, "gamma": 115.6}, "sites": [["Na", "2i", 0.056, 0.3726, 0.3643], ["Na", "2i", 0.1991, 0.1165, 0.632], ["Na", "2i", 0.3128, 0.8563, 0.3595], ["Bi", "2i", 0.4536, 0.6133, 0.6716], ["O", "2i", 0.0886, 0.3835, 0.6498], ["O", "2i", 0.1356, 0.3871, 0.0775], ["O", "2i", 0.1883, 0.1211, 0.3489], ["O", "2i", 0.2499, 0.784, 0.0722], ["O", "2i", 0.3122, 0.1572, 0.915], ["O", "2i", 0.3244, 0.8578, 0.6556], ["O", "2i", 0.4344, 0.6198, 0.4219], ["H", "2i", 0.0274, 0.3486, 0.0099], ["H", "2i", 0.0951, 0.4307, 0.7635], ["H", "2i", 0.1628, 0.0713, 0.9145], ["H", "2i", 0.1664, 0.0934, 0.2289], ["H", "2i", 0.2293, 0.5382, 0.1013], ["H", "2i", 0.283, 0.2711, 0.9709], ["H", "2i", 0.3121, 0.8587, 0.7582], ["H", "2i", 0.3586, 0.8473, 0.0126]]}}, "notes_on_the_results": {"notes": ["DFT reaches this structure both by itself and after a learned potential has taken the relaxation's first steps. No distortion of lower symmetry was looked for, except any that an order of spins or orbitals brings, so the crystal may be unstable against one.", "Its volume ends 6% smaller than in the measured structure from which it began. The calculation leaves out thermal and zero-point expansion.", "Through its 6 O, Na1 shares edges with 5 Na and 3 Bi, and corners with 4 Na (Na–O–Na 159 to 175°). Through their 6 O, Na2 and Na3 each share edges with 6 Na and 2 Bi, and corners with 2 Na (Na–O–Na 159 to 175°) and 2 Bi. Through its 5 O, Bi shares edges with 7 Na and 1 Bi, and corners with 4 Na.", "The strongest bonds, judged by their lengths, form layers, and the shortest contact between those is O–H at 1.58 Å. Between atoms other than H it is O–O at 2.58 Å.", "No moments survive from a start with parallel spins.", "The band gap is indirect, from the zone-boundary point k = (0.5, −0.5, 0) to a point near k = (0.04, −0.4, 0.29). The least direct gap lies at a point near k = (0.06, −0.43, 0.26). Here k is in the reciprocal axes of the conventional cell."]}, "run_times": {"relaxation_and_ground_state": ["The learned potential PET-MAD, first guess at the structure, which DFT may not use (38 atoms): 21 s on 4 vCPUs (Intel Xeon).", "r²SCAN+rVV10 single point, 3 runs (38 atoms): from 8 s (24 k-points, spin-polarised) to 12 s (36 k-points, spin-polarised) on 16 vCPUs (AMD EPYC), summing to 28 s.", "r²SCAN+rVV10 relaxation, 4 runs (38 atoms): from 12 s (3×3×3 k-mesh, 5 steps) to 22 s (36 k-points, 11 steps) on 16 vCPUs (AMD EPYC), summing to 71 s.", "r²SCAN+rVV10 single point with band energies, 3 runs (38 atoms, 36 k-points): from 6 s (bands at 15 k-points) to 20 s (bands at 132 k-points) on 16 vCPUs (AMD EPYC), summing to 42 s.", "r²SCAN+rVV10+SOC single point with band energies, 2 runs (38 atoms, 3×3×3 k-mesh): 21 s (with a search for the band edges over many further k-points) and 24 s (bands at 15 k-points) on 16 vCPUs (AMD EPYC).", "Together these used 51 vCPU-minutes."]}}